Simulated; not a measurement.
{"formula": "Na2FeIO6", "space_group": "P2_1/c", "property": "refractive index and optical absorption", "method": {"name": "r²SCAN by independent particles, moved to HSE06's gap, without excitons, local fields, phonons or spin–orbit coupling", "program": "dft", "known_error": "We have no test on magnets, and in our tests on 54 other crystals with direct gaps over 1.2 eV, it missed the refractive index measured below the gap by 3% on average."}, "notes": ["In a magnet one shift for all transitions is crude, and those within an ion's own shell, which colour many such crystals, are missing. If p, d or f levels of I form a band edge, spin–orbit coupling mixes them, which can brighten a weak or forbidden transition, though not one that parity forbids, and can shrink the spread between polarisations.", "The onsets share the error of HSE06's gap. In our tests on 44 magnetic insulators of 3d metals, HSE06 missed the measured gap, mostly an edge of absorption, by 0.7 eV on average, and was usually too wide.", "Coordinates of k are in the reciprocal axes of the conventional cell.", "The remaining notes are on the crystal's structure and ground state.", "r²SCAN can choose the wrong magnetic order, or give one to a crystal that really has none."], "caution": "The crystal's structure or ground state is in some doubt; see the notes after the results.", "values": {"refractive_index_at_long_wavelengths": 2.1, "electronic_permittivity": 4.39, "refractive_index_at_589_nm": 2.21, "refractive_index_at_589_nm_by_polarisation": {"along a": 2.18, "along b": 2.2, "perpendicular to the ab plane": 2.24}, "birefringence_at_long_wavelengths": 0.038, "birefringence_at_589_nm": 0.056, "abbe_number": 12, "onset_of_direct_absorption_at_1_per_μm_eV": 3.36, "onset_above_band_gap_eV": 0.38, "onset_of_direct_absorption_at_10_per_μm_eV": 3.61, "direct_absorption_at_589_nm_per_μm": 0, "efficiency_of_an_ideal_solar_cell_0.5_μm_thick_by_direct_absorption_percent": 1.8}, "structure": {"cell": {"a": 5.341, "b": 5.39, "c": 9.271, "beta": 125.14}, "sites": [["Na", "4e", 0.2428, 0.035, 0.7497], ["Fe", "2a", 0, 0, 0], ["I", "2d", 0.5, 0, 0.5], ["O", "4e", 0.1786, 0.2021, 0.4612], ["O", "4e", 0.2624, 0.7173, 0.4607], ["O", "4e", 0.3336, 0.016, 0.2578]], "relaxed_in": "r²SCAN", "starting_structure": "a calculated one from the Alexandria database"}, "ground_state": {"method": "r²SCAN", "program": "dft", "energy_above_hull_meV_per_atom": 12, "magnetic_order": "antiferromagnetic"}, "notes_on_the_results": {"notes": ["Every transition is moved up by 1.46 eV, which makes the least direct gap 3.21 eV, as in HSE06. The band gap in HSE06 is 2.99 eV, and without phonons nothing is absorbed between the two.", "The transition across r²SCAN's least direct gap, at the zone-boundary point k = (0.5, 0.5, 0), is forbidden or nearly so: its Kane energy 2|p|²/m is under 0.01 eV. No transition at that point up to 3.0 eV higher has a mean Kane energy of 1 eV.", "Some polarisation reaches 1 per μm at 3.34 eV, and at 3.54 eV all of them do, a spread of 0.20 eV. The first polarisation lies nearly perpendicular to the ab plane and the last at 8° from a, 89° apart.", "Up to 10 eV, the mean ε₂, smoothed by 0.1 eV, has peaks of 5.6 at 4.0 eV and 4.4 at 5.6 eV.", "Sunlight (AM1.5G) offers 1.9 mA/cm² above the band gap of 2.99 eV, of which a film 500 nm thick on a mirror, with no reflection at its front, absorbs 0.7 by direct transitions. With only the radiative loss of a perfect absorber with that gap, a film's efficiency would be 1.8%.", "The remaining notes are on the crystal's structure and ground state.", "Without a U, the gap in r²SCAN of a compound with moments on an open d shell can be several times too narrow."]}, "run_times": {"this_property": ["HSE06 single point with band energies (20 atoms, 36 k-points, bands at 8 k-points, spin-polarised): 64 s on 16 vCPUs (Intel Xeon).", "r²SCAN single point with independent-particle optics (20 atoms, 200 k-points, 100-point k-mesh for the optics, 149 bands, k·p interpolation between the k-points, spin-polarised): 76 s on 16 vCPUs (Intel Xeon).", "r²SCAN single point with independent-particle optics (20 atoms, 200 k-points, 1 k-point for the optics, 38 empty bands, spin-polarised): 44 s on 16 vCPUs (AMD EPYC).", "Together these used 49 vCPU-minutes."]}}